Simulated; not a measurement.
{"formula": "Sb2Se3", "space_group": "P2_1/m", "property": "orbital make-up of the electronic states", "method": {"name": "r²SCAN+rVV10, with Löwdin's projections of the states", "program": "our DFT code", "known_error": "In our tests on 61 crystals, our DFT code and VASP agreed within 0.05 eV on a centre and 1 point on a share nine times in ten, but another choice of orbitals often changes a share by 10 to 60% of itself, and typically moves a centre by 0.1 eV, or by 0.3 for an early metal's d and 0.7 for a metal's p."}, "notes": ["Our DFT code projects the states on free atoms' orbitals, made orthogonal by Löwdin's method, and our own script averages over energy, so counts and shares are approximate.", "A shell's centre is the mean energy of the middle 80% of its filled states, over all its element's atoms, and its marks are the means around their 10% and 90% points. Its count includes its share of the bonds, so a formally empty shell has one too.", "Energies are from the valence-band top, and states are counted down to −17 eV. A shell may have gaps between its marks, so its centre is a mean and needn't be a level. Weight in a distant band can pull a mark far out, and the centre too.", "The shares of the highest filled and the lowest empty state are means over any states that are degenerate with them. Those within 0.3 eV can differ, since a flatter band nearby can outweigh that state.", "The rest of the states lies in shells that aren't named, such as most elements' outer s, or in no orbital, as between the atoms.", "These states are calculated without spin–orbit coupling, which would split Sb 5p and Se 4p."], "caution": "The crystal's structure or ground state is in some doubt; see the notes after the results.", "structure": {"cell": {"a": 6.317, "b": 3.997, "c": 11.278, "beta": 97.17}, "sites": [["Sb", "2e", 0.18, 0.25, 0.1252], ["Sb", "2e", 0.2367, 0.25, 0.4706], ["Se", "2e", 0.5888, 0.25, 0.3703], ["Se", "2e", 0.7721, 0.25, 0.0504], ["Se", "2e", 0.9334, 0.25, 0.7043]], "relaxed_in": "r²SCAN+rVV10", "starting_structure": "a calculated one from the Open Quantum Materials Database"}, "values": {"filled_shells": {"Sb 5s": {"electrons_per_atom": 1.9, "centre_eV": -8.81, "lower_mark_eV": -13.0, "upper_mark_eV": -1.9}, "Sb 5p": {"electrons_per_atom": 2.5, "centre_eV": null, "lower_mark_eV": null, "upper_mark_eV": -2.0}, "Se 4p": {"electrons_per_atom": 4.4, "centre_eV": -2.91, "lower_mark_eV": -6.4, "upper_mark_eV": -1.0}}, "shares_within_0.3_eV_of_the_valence_band_top_percent": {"Se 4p": 70, "Sb 5s": 16, "Sb 5p": 11, "the rest": 3}, "shares_within_0.3_eV_of_the_conduction_band_bottom_percent": {"Sb 5p": 58, "Se 4p": 25, "Sb 5s": 7, "the rest": 10}, "shares_of_the_highest_filled_state_percent": {"Se 4p": 74, "Sb 5s": 19, "Sb 5p": 5, "the rest": 3}, "shares_of_the_lowest_empty_state_percent": {"Sb 5p": 59, "Se 4p": 22, "Sb 5s": 8, "the rest": 11}}, "ground_state": {"method": "r²SCAN+rVV10", "program": "our DFT code", "energy_above_hull_meV_per_atom": 43, "magnetic_order": "none"}, "notes_on_the_results": {"notes": ["Part of Sb 5p lies far down, among the s bands, which pull its lower mark down to −11.5 eV, and can pull its centre too, which comes out at −4.45 eV, so neither is given as a value.", "The remaining notes are on the crystal's structure and ground state.", "The crystal's relaxation moved far from the starting structure.", "The crystal lies 43 meV per atom above another structure of this formula, a measured one (COD 1537807) in space group Pnma, whose strongest bonds, judged by their lengths, form chains.", "In r²SCAN+rVV10, a gap as narrow as this crystal's is often half the real one, or less."]}, "run_times": {"this_property": ["Our DFT code, r²SCAN+rVV10 single point with density of states (10 atoms, 120 k-points, 630-point k-mesh for the density of states): 29 s on 16 vCPUs (AMD EPYC)."]}}